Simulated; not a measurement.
{"formula": "TiTa2Ge2", "space_group": "P4/mbm", "property": "Bader charges", "method": {"name": "r²SCAN, with Bader's analysis of the density", "program": "our DFT code", "known_error": "In our tests on over 100 crystals, our DFT code's and VASP's mean charges of an element differed by 0.01 e in the median, and by about 0.3 e at most, in perchlorates, where our DFT code's match a calculation with all the electrons."}, "notes": ["A Bader charge is not an oxidation state: in a salt it's usually smaller, and in an alloy it also counts how the atoms share the space.", "Our own script averages the atoms' charges, and gives any maximum of the density on a bond between two like atoms of a non-metal or metalloid to those atoms.", "Electrons between the atoms, as in an electride, count as an atom's unless the density has a maximum there.", "The values leave out spin–orbit coupling."], "structure": {"cell": {"a": 6.743, "c": 3.568}, "sites": [["Ti", "2a", 0, 0, 0], ["Ta", "4h", 0.1684, 0.6684, 0.5], ["Ge", "4g", 0.3663, 0.8663, 0]], "relaxed_in": "r²SCAN", "starting_structure": "a calculated one from the Alexandria database"}, "values": {"mean_charges_e": {"Ti": 1.2, "Ta": 0.74, "Ge": -1.34}, "mean_basin_volumes_Å3": {"Ti": 11.2, "Ta": 16.7, "Ge": 18.3}}, "ground_state": {"method": "r²SCAN", "program": "our DFT code", "energy_above_hull_meV_per_atom": 65, "magnetic_order": "none"}, "run_times": {"this_property": ["Our DFT code, r²SCAN single point with Bader charges (10 atoms, 576 k-points): 30 s on 4 vCPUs (AMD EPYC)."]}}